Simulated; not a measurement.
{"formula": "C10H20O7", "space_group": "P-1", "property": "Bader charges", "method": {"name": "r²SCAN+rVV10, with Bader's analysis of the density", "program": "our DFT code", "known_error": "In our tests on over 100 crystals, our DFT code's and VASP's mean charges of an element differed by 0.01 e in the median, and by about 0.3 e at most, in perchlorates, where our DFT code's match a calculation with all the electrons."}, "notes": ["Sites are numbered by element in the order of the structure's list, and are given only where an element's atoms differ by 0.05 e or more.", "A Bader charge is not an oxidation state: in a salt it's usually smaller, and in an alloy it also counts how the atoms share the space.", "Our own script averages the atoms' charges, and gives any maximum of the density on a bond between two like atoms of a non-metal or metalloid to those atoms.", "The remaining notes are on the crystal's structure and ground state.", "In a crystal of molecules, the gap in r²SCAN+rVV10 was typically 35 to 45% narrower than by G₀W₀ in our tests."], "values": {"mean_charges_e": {"C": 0.29, "H": 0.27, "O": -1.2}, "charges_of_unlike_sites_e": {"C1": -0.02, "C2": 0.49, "C3": 0.49, "C4": -0.01, "C5": 0.5, "C6": -0.01, "C7": 0.5, "C8": 0.5, "C9": -0.01, "C10": 0.49, "H1": 0.02, "H2": 0.62, "H3": 0.02, "H4": 0.03, "H5": 0.62, "H6": 0.03, "H7": 0.05, "H8": 0.62, "H9": 0.03, "H10": 0.64, "H11": 0.63, "H12": 0.64, "H13": 0.63, "H14": 0.04, "H15": 0.04, "H16": 0.05, "H17": 0.03, "H18": 0.03, "H19": 0.63, "H20": 0.05, "O1": -1.19, "O2": -1.27, "O3": -1.18, "O4": -1.2, "O5": -1.18, "O6": -1.19, "O7": -1.19}, "mean_basin_volumes_Å3": {"C": 6.7, "H": 4.6, "O": 15.4}}, "structure": {"cell": {"a": 6.463, "b": 8.888, "c": 10.468, "alpha": 72.44, "beta": 81.74, "gamma": 69.1}, "sites": [["C", "2i", 0.0317, 0.204, 0.0127], ["C", "2i", 0.0528, 0.0191, 0.0531], ["C", "2i", 0.1848, 0.2957, 0.4476], ["C", "2i", 0.1866, 0.1176, 0.4729], ["C", "2i", 0.2091, 0.6813, 0.0087], ["C", "2i", 0.293, 0.9051, 0.0716], ["C", "2i", 0.3181, 0.7203, 0.1096], ["C", "2i", 0.3533, 0.3058, 0.5311], ["C", "2i", 0.4163, 0.8178, 0.4839], ["C", "2i", 0.4177, 0.9963, 0.4543], ["H", "2i", 0.0193, 0.3742, 0.4743], ["H", "2i", 0.0396, 0.5909, 0.7482], ["H", "2i", 0.1007, 0.2293, 0.0906], ["H", "2i", 0.0758, 0.1157, 0.4041], ["H", "2i", 0.0874, 0.7495, 0.253], ["H", "2i", 0.1307, 0.2318, 0.9203], ["H", "2i", 0.1226, 0.076, 0.5749], ["H", "2i", 0.1928, 0.9228, 0.8162], ["H", "2i", 0.217, 0.5501, 0.0454], ["H", "2i", 0.2385, 0.4707, 0.2866], ["H", "2i", 0.2513, 0.4446, 0.7326], ["H", "2i", 0.3049, 0.6434, 0.8322], ["H", "2i", 0.3208, 0.1599, 0.7093], ["H", "2i", 0.3065, 0.8139, 0.4155], ["H", "2i", 0.3619, 0.9313, 0.1488], ["H", "2i", 0.3506, 0.7783, 0.586], ["H", "2i", 0.3886, 0.9327, 0.978], ["H", "2i", 0.3598, 0.4335, 0.4985], ["H", "2i", 0.4396, 0.1617, 0.2807], ["H", "2i", 0.4935, 0.6453, 0.1097], ["O", "2i", 0.0619, 0.0209, 0.8192], ["O", "2i", 0.2005, 0.5517, 0.755], ["O", "2i", 0.2311, 0.6661, 0.2434], ["O", "2i", 0.2336, 0.3551, 0.3071], ["O", "2i", 0.2717, 0.2803, 0.6681], ["O", "2i", 0.3416, 0.7033, 0.8866], ["O", "2i", 0.4966, 0.0403, 0.3165]], "relaxed_in": "r²SCAN+rVV10", "starting_structure": "a measured one from the Crystallography Open Database"}, "ground_state": {"method": "r²SCAN+rVV10", "program": "our DFT code", "energy_above_hull_meV_per_atom": 135, "magnetic_order": "none"}, "notes_on_the_results": {"notes": ["The remaining notes are on the crystal's structure and ground state.", "Its volume ends 7% smaller than in the measured structure from which it began. The calculation leaves out thermal and zero-point expansion."]}, "run_times": {"this_property": ["Our DFT code, r²SCAN+rVV10 single point with Bader charges (74 atoms, 90 k-points): 81 s on 16 vCPUs (Intel Xeon)."]}}